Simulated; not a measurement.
{"formula": "K2Cd(SeO3)2", "space_group": "R-3m", "property": "point defect", "of": {"defect": "F on O's site"}, "method": {"name": "HSE06 supercell at one k-point, with the atoms held where r²SCAN left them after a search in PBEsol, and corrected for its size", "program": "VASP 6.6.1, with our DFT code for the band gap and the permittivities, and pydefect 0.10.1 for the correction"}, "notes": ["Charges from +1 to −1 were calculated, in a supercell of 66 atoms whose images lie 10.7 Å apart. There, at one mean-value k-point, away from Γ, VASP relaxed ten defect structures with PBEsol, and then, with r²SCAN, the best at each charge that the defect held. A relaxation stops, often at its first step in the second functional, once it is predicted to gain under 4 meV more in the first or 8 meV in the second, and that gain is counted. One that runs out of steps may have up to 50 meV left. The size correction (after Kumagai and Oba) uses a static permittivity of 5.0 to 10.4 by axis.", "Only the nearest neighbours are listed, so longer bonds may be left out.", "The remaining notes are on the crystal's structure and ground state.", "The gap in r²SCAN is typically 20 to 30% too narrow, by our tests."], "caution": "Some of these results are doubtful; see the notes after them.", "values": {"host_band_gap_eV": 5.47, "stable_charges": [1, 0, -1], "transition_levels": [{"charges": "+1/0", "above_valence_band_eV": 2.57, "below_conduction_band_eV": 2.9}, {"charges": "0/-1", "above_valence_band_eV": 3.4, "below_conduction_band_eV": 2.07}]}, "structure": {"cell": {"a": 5.699, "c": 18.914}, "sites": [["K", "6c", 0, 0, 0.196], ["Cd", "3a", 0, 0, 0], ["Se", "6c", 0, 0, 0.3762], ["O", "18h", 0.1561, 0.8439, 0.5861]], "relaxed_in": "r²SCAN", "starting_structure": "a measured one from the Crystallography Open Database"}, "ground_state": {"method": "r²SCAN", "program": "our DFT code", "energy_above_hull_meV_per_atom": 0, "magnetic_order": "none"}, "notes_on_the_results": {"notes": ["VASP then ran HSE06 on three of the defect's structures and on the perfect cell, with the atoms held. Those are the states that were stable in r²SCAN or might become so, and the hybrid hasn't tested any other charge. The valence-band top is the perfect cell's highest level, moved by r²SCAN's step from its k-point to the true top, and the gap of 5.5 eV is HSE06's by our DFT code.", "As the Fermi level rises through the gap, the defect's charge goes from +1 to 0, then −1. (+1/0) lies 2.57 eV above the valence-band top and 2.90 eV below the conduction-band bottom. (0/−1) lies 3.40 eV above the valence-band top and 2.07 eV below the conduction-band bottom.", "Counting from the valence-band top, the study from r²SCAN's energies, in the same gap, has (+1/0) at 2.46 eV; (0/−1) at 3.38 eV.", "At a charge of +1, it has 1 Se at 1.87 Å, where O had 1 Se at 1.70 Å. At a charge of 0, with one unpaired electron and 52% of the atoms' spin on one Se, it has 1 Cd at 2.26 Å, 1 Se at 2.42 Å and 3 K at 2.58 to 2.87 Å, where O had 1 Se at 1.70 Å, 1 Cd at 2.32 Å and 1 K at 3.05 Å, and lies 0.4 Å off the site. At a charge of −1, it has 1 Cd at 2.21 Å and 3 K at 2.47 to 2.68 Å, where O had 1 Se at 1.70 Å and 1 Cd at 2.32 Å (of which 1 Se is now 2.78 Å away), and lies 0.6 Å off the site.", "HSE06 often makes so wide a gap too narrow, by a few tenths of an eV or, in the widest, by over 2 eV, so levels may lie further from one edge or both than is given, and one just inside the true gap may be missed."], "on_the_method": {"known_error": "Twenty donors' levels were 0.13 eV from measured ones on average, but the eight deeper than 0.1 eV were 0.3 off and the worst 1.2."}}, "run_times": {"this_property": ["Our DFT code, r²SCAN single point (11 atoms, 4×4×4 k-mesh): 6 s on 4 vCPUs (Intel Xeon).", "Our DFT code, HSE06 single point with band energies (11 atoms, 36 k-points, bands at 3 k-points): 32 s on 16 vCPUs (Intel Xeon).", "Our DFT code, r²SCAN single point with band energies (11 atoms, 100 k-points, bands at 4 k-points): 9 s on 4 vCPUs (Intel Xeon).", "Our DFT code, r²SCAN DFPT Γ-point phonons, permittivity and Born charges with their ground state (11 atoms, 4×4×4 k-mesh, further k-points of its own for the field's response): 27 s on 16 vCPUs (Intel Xeon).", "pydefect, finite-size charge corrections, 11 runs: 2 to 3 s each on 4 vCPUs, summing to 25 s.", "Its runs, timed or not, include those on the perfect crystal, and the semilocal search for the defect's structures."]}}